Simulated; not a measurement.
{"formula": "Mg2Pb", "space_group": "Fm-3m", "property": "the elastic constants, and the bulk, shear and Young's moduli", "method": {"name": "small strains, starting from the crystal as relaxed in MS2", "program": "VASP 6.6.1", "run_in": "MS2", "as_run": ["VASP strained the relaxed crystal, in MS2."], "in_general": "The cell is strained slightly along each independent direction, its atoms are relaxed, and the elastic constants are read from the stresses, in the ground state's own method and magnetic order. The moduli are Hill's means for a dense polycrystal at 0 K. They say how a perfect crystal gives at first, and nothing of when it yields or breaks. Our DFT code, VASP or ABINIT gives the forces and stresses, and our own scripts fit the constants to them. Outside our DFT code they also relax the atoms, and they correct VASP's stress for its cutoff."}, "notes": ["VASP strained the relaxed crystal, in MS2."], "structure": {"cell": {"a": 6.837}, "sites": [["Mg", "8c", 0.25, 0.25, 0.25], ["Pb", "4a", 0, 0, 0]], "relaxed_in": "MS2", "starting_structure": "a measured one from the Crystallography Open Database"}, "values": {"bulk_modulus_in_GPa": 40, "shear_modulus_in_GPa": 25, "Young's_modulus_in_GPa": 63}, "notes_on_the_results": {"notes": ["Elastic constants in GPa (atoms relaxed under strains of about 2%): C₁₁ = 68.3, C₁₂ = 25.4, C₄₄ = 28.2.", "A polycrystal, by Hill's mean: bulk modulus 39.7 GPa, shear modulus 25.3 GPa, Young's modulus 62.5 GPa, Poisson's ratio 0.24."]}, "run_times": {"this_calculation": ["The learned potential PET-OMat, finite-difference Hessian to precondition DFT's relaxation, 2 runs (3 atoms): 14 to 15 s each on 4 vCPUs (AMD EPYC).", "VASP, MS2 relaxation in a fixed cell for the elastic constants, 2 runs (3 atoms, 15×15×15 k-mesh, 3 steps): 3.2 to 5.6 min each on 16 vCPUs.", "Together these used 2.4 vCPU-hours."]}}